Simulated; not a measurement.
{"formula": "MgIn2Ga6", "space_group": "P6/mmm", "property": "plasma frequency and Fermi velocity", "method": {"name": "r²SCAN", "program": "The DFT code and BoltzTraP2 26.3.1", "known_error": "In our tests on 28 metals, its plasma frequencies missed the measured ones by 13% in the median and were mostly too high, most of all in the magnets Fe and FeSn, at 1.7 and 2.6 times the measured."}, "notes": ["BoltzTraP2 interpolated the bands from 1664 irreducible k-points. The sums over the Fermi surface are at 300 K, without spin–orbit coupling. The plasma frequency is Drude's, unscreened. All electrons are taken to have one mean free path λ, which isn't calculated. Correlations that make electrons heavier are left out."], "values": {"plasma_frequency_eV": 8.34, "rms_fermi_velocity_1e5_m_per_s": 11.0, "resistivity_times_mean_free_path_1e-16_ohm_m2": 8.42, "lowest_plasma_frequency_eV": 8.13, "highest_plasma_frequency_eV": 8.74, "resistivity_times_mean_free_path_along_best_axis_1e-16_ohm_m2": 7.77, "resistivity_times_mean_free_path_along_worst_axis_1e-16_ohm_m2": 8.79}, "structure": {"cell": {"a": 8.57, "c": 2.907}, "sites": [["Mg", "1a", 0, 0, 0], ["In", "2d", "1/3", "2/3", 0.5], ["Ga", "6k", 0.3171, 0, 0.5]], "relaxed_in": "r²SCAN", "starting_structure": "a calculated one from the Alexandria database"}, "ground_state": {"method": "r²SCAN", "program": "dft", "energy_above_hull_meV_per_atom": 136, "magnetic_order": "none"}, "notes_on_the_results": {"notes": ["The plasma frequency is 8.13 eV in the ab plane and 8.74 along c, with a root mean square of 8.34. On their own k-mesh, these sums have 0.45 states per eV and atom at the Fermi level.", "The resistivity times λ is 8.79 × 10⁻¹⁶ Ω m² in the ab plane and 7.77 along c, with a harmonic mean of 8.42."]}, "run_times": {"this_property": ["r²SCAN single point with band energies (9 atoms, 350 k-points, bands at 63 k-points): 29 s on 4 vCPUs (Intel Xeon).", "r²SCAN single point with band energies, 8 runs (9 atoms, 350 k-points): from 10 s (bands at 256 k-points) to 77 s (bands at 1,664 k-points) on 16 vCPUs (Intel Xeon), summing to 3.3 min.", "BoltzTraP2, band interpolation and Boltzmann transport, 5 runs (9 atoms): from 15 s (9 bands, 256 irreducible k-points) to 39 s (10 bands, 1,664 irreducible k-points) on 4 vCPUs (Intel Xeon), summing to 1.8 min.", "Together these used 62 vCPU-minutes."]}}